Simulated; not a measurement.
{"formula": "Rb3AuI2", "space_group": "Immm", "property": "effective masses", "method": {"name": "r²SCAN+rVV10 without spin–orbit coupling or phonons, as the bare bands' conductivity masses, averaged over each edge's carriers at 300 K", "program": "The DFT code and BoltzTraP2 26.3.1", "known_error": "We have no test on bands as narrow as its holes', whose masses depend strongly on the functional, and whose real carriers often hop as small polarons, while in our tests the electrons' masses of 12 semiconductors were 8% off HSE06's."}, "notes": ["A carrier's mass is the harmonic mean over directions.", "The distance to the next band is the least at one k-point, among the states within 0.1 eV of the edge.", "Spin–orbit coupling on its heavy atoms can change the masses markedly.", "Values are capped at 50 mₑ. A heavier mass is only rough, and the interpolation's noise can make it far too light.", "Coordinates of k are in the reciprocal axes of the conventional cell.", "The remaining notes are on the crystal's structure and ground state.", "In our tests on compounds of Rh, Ir, Pd, Pt or Au with oxygen or a halogen, the gap in r²SCAN+rVV10 was typically 30 to 50% narrower than HSE06's, which may itself be too wide."], "caution": "Some of these results are doubtful; see the notes after them.", "values": {"electron_mass_mₑ": 1.1, "electron_masses_by_direction_mₑ": {"along a": 0.46, "along b": 3.3, "along c": 7.5}, "electron_density_of_states_mass_mₑ": 4.6, "effective_density_of_conduction_states_at_300_K_per_cm3": 2.5e+20, "conduction_bottom_at": "zone-boundary point k = (0.5, 0.5, 0)", "distance_to_the_next_conduction_band_eV": 0.49, "hole_mass_mₑ": 4.5, "hole_masses_by_direction_mₑ": {"along b": 2.7, "along a": 3.4, "along c": "over 50"}, "hole_density_of_states_mass_mₑ": 6.2, "effective_density_of_valence_states_at_300_K_per_cm3": 3.8e+20, "valence_top_at": "zone-boundary point k = (0.5, 0.5, 0.5)", "distance_to_the_next_valence_band_eV": 0.61}, "structure": {"cell": {"a": 5.057, "b": 7.183, "c": 15.192}, "sites": [["Rb", "2a", 0, 0, 0], ["Rb", "4i", 0, 0, 0.3428], ["Au", "2d", 0.5, 0, 0.5], ["I", "4j", 0.5, 0, 0.1698]], "relaxed_in": "r²SCAN+rVV10", "starting_structure": "a calculated one, made by putting other elements into a structure from the Materials Project or the Crystallography Open Database and relaxing it with the learned potential PET-OMat"}, "ground_state": {"method": "r²SCAN+rVV10", "program": "dft", "energy_above_hull_meV_per_atom": 45, "magnetic_order": "none"}, "notes_on_the_results": {"notes": ["The valence band comes within 0.02 eV of its top at the zone-boundary point k = (0.5, 0.5, 0) too.", "Holes, whose edge lies at the zone-boundary point k = (0.5, 0.5, 0.5): 2.74 mₑ along b, 3.39 along a and over 150 along c, with a harmonic mean of 4.50. Their band comes within 0.02 eV of that edge at the zone-boundary point k = (0.5, 0.5, 0), where the gap counts as direct. Their density-of-states mass, with all bands and valleys, is 6.16 mₑ. At the edge's own wavevector, the next band lies 0.82 eV lower. Among the states within 0.1 eV of the edge, that vertical distance falls to about 0.61 eV.", "HSE06 puts the conduction bottom at zone-boundary point k = (0, 0.5, 0.5), so the electrons' masses may differ from these."]}, "run_times": {"this_property": ["r²SCAN+rVV10 single point with band energies, 2 runs (6 atoms, 48 k-points): 10 s (bands at 1 k-point) and 21 s (bands at 42 k-points) on 4 vCPUs (Intel Xeon).", "r²SCAN+rVV10 single point with band energies, 5 runs (6 atoms, 48 k-points): from 7 s (bands at 256 k-points) to 26 s (bands at 320 k-points) on 16 vCPUs (Intel Xeon), summing to 66 s.", "BoltzTraP2, band interpolation and Boltzmann transport (6 atoms, 2 bands, 765 irreducible k-points): 24 s on 4 vCPUs (AMD EPYC).", "Together these used 21 vCPU-minutes."]}}